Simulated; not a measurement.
{"series": "Si(CH3)2(OC(CH3)(CHC(CH3)(O)))* → acac* + Si(CH3)2* (acac is acetylacetonate, C5H7O2), on the clean faces of conductors", "what_changes": "the face", "about": "These values are gathered from the members' own records, and the series may have further members that aren't given here. A pair of members is compared in the methods that have both. The methods disagree on it if two put it in opposite orders, each by more than any stated margin, and it's otherwise too close to tell if one is within that margin. Signs are counted likewise. A percentage is null where the mean size is within the margin. Agreement between methods doesn't show that they're right.", "quantities": [{"quantity": "the reaction's energy, in eV", "methods_and_checks": ["Plane-wave PAW DFT. rev-vdW-DF2 made the structures and vibrations, from starts that learned potentials proposed, and r²SCAN+rVV10, optB88-vdW and RPBE are single points on those structures. optB88-vdW is close kin to rev-vdW-DF2, so their agreement shows little, and RPBE has no dispersion, so it binds large fragments too weakly. A star marks what is adsorbed. Each fragment is alone in its cell on a clean face, where a film that grows is crowded and rough. Energies are electronic, with no zero-point energy unless they say so. Against 9 binding energies of H, O and small molecules on Ru, Rh and Ir, derived from measurements, the mean absolute error was 0.33 eV (29% of the mean size) in rev-vdW-DF2, 0.49 (43%) in r²SCAN+rVV10, 0.33 (29%) in optB88-vdW and 0.29 (25%) in RPBE. In rev-vdW-DF2, all of them were too strong. RPBE's error is mostly that of NH₃ and two alkanes, which it binds too weakly or not at all. In rev-vdW-DF2, 7 differences between them of over 0.2 eV (0.61 on average) were 25% off, and 100% had the right sign. So rev-vdW-DF2 missed our pass mark (0.2 eV and 25%, with differences under 50% off and 85% right in sign). Trends between faces are barely tested. No measured case had a halogen, a precursor or a large ligand, or was on Mo or a compound."], "members": [{"member": "Co(0001)", "note": "Si(CH3)2(OC(CH3)(CHC(CH3)(O)))* changes the cell's moment by -1.7 μB in rev-vdW-DF2, but by +0.3 in r²SCAN+rVV10, so their magnetic states may differ.", "rev-vdW-DF2": 0.11, "r²SCAN+rVV10": 0.11, "optB88-vdW": 0.19, "RPBE": -0.02}, {"member": "Cu(111)", "rev-vdW-DF2": 0.76, "r²SCAN+rVV10": 0.64, "optB88-vdW": 0.8, "RPBE": 0.64}, {"member": "Ir(111)", "rev-vdW-DF2": 0.23, "r²SCAN+rVV10": 0.22, "optB88-vdW": 0.34, "RPBE": 0.03}, {"member": "Mo(110)", "rev-vdW-DF2": -0.25, "r²SCAN+rVV10": -0.31, "optB88-vdW": -0.24, "RPBE": -0.49}, {"member": "Ni(111)", "rev-vdW-DF2": 0.3, "r²SCAN+rVV10": 0.17, "optB88-vdW": 0.34, "RPBE": 0.15}, {"member": "Pt(111)", "rev-vdW-DF2": 0.55, "r²SCAN+rVV10": 0.52, "optB88-vdW": 0.66, "RPBE": 0.38}, {"member": "Ru(0001)", "rev-vdW-DF2": 0.05, "r²SCAN+rVV10": 0.05, "optB88-vdW": 0.11, "RPBE": -0.13}], "agreement": {"margin": 0.05, "all methods but RPBE": {"on_each_member's_sign": {"agree": 6, "disagree": 0, "too_close_to_tell": 1}, "on_each_pair's_order": {"agree": 20, "disagree": 0, "too_close_to_tell": 1}}, "all methods": {"on_each_member's_sign": {"agree": 4, "disagree": 1, "too_close_to_tell": 2}, "on_each_pair's_order": {"agree": 19, "disagree": 0, "too_close_to_tell": 2}}, "r²SCAN+rVV10 against rev-vdW-DF2": {"on_each_member's_sign": {"agree": 6, "disagree": 0, "too_close_to_tell": 1}, "on_each_pair's_order": {"agree": 20, "disagree": 0, "too_close_to_tell": 1}, "mean_difference": -0.05, "mean_absolute_difference_as_percent_of_the_mean_size": 15.6, "mean_absolute_difference_in_changes_between_members_as_percent_of_their_mean_size": 16.1}, "optB88-vdW against rev-vdW-DF2": {"on_each_member's_sign": {"agree": 6, "disagree": 0, "too_close_to_tell": 1}, "on_each_pair's_order": {"agree": 20, "disagree": 0, "too_close_to_tell": 1}, "mean_difference": 0.0643, "mean_absolute_difference_as_percent_of_the_mean_size": 20.0, "mean_absolute_difference_in_changes_between_members_as_percent_of_their_mean_size": 11.4}, "RPBE against rev-vdW-DF2": {"on_each_member's_sign": {"agree": 4, "disagree": 0, "too_close_to_tell": 3}, "on_each_pair's_order": {"agree": 20, "disagree": 0, "too_close_to_tell": 1}, "mean_difference": -0.17, "mean_absolute_difference_as_percent_of_the_mean_size": 52.9, "mean_absolute_difference_in_changes_between_members_as_percent_of_their_mean_size": 12.6}}}, {"quantity": "the barrier, as the rise from the reactants to the highest of them, the top and the products, in eV", "methods_and_checks": ["Plane-wave PAW DFT. rev-vdW-DF2 made the structures and vibrations, from starts that learned potentials proposed, and r²SCAN+rVV10, optB88-vdW and RPBE are single points on those structures. optB88-vdW is close kin to rev-vdW-DF2, so their agreement shows little, and RPBE has no dispersion, so it binds large fragments too weakly. A star marks what is adsorbed. Each fragment is alone in its cell on a clean face, where a film that grows is crowded and rough. Energies are electronic, with no zero-point energy unless they say so. Against 15 barriers of small molecules on Ru, Rh, Ir and NiAl, derived from measurements (three are those of functionals that match molecular beams, one of them RPBE), the mean absolute error was 0.41 eV (46% of the mean size) in rev-vdW-DF2, 0.50 (55%) in r²SCAN+rVV10, 0.35 (39%) in optB88-vdW and 0.16 (18%) in RPBE. On average rev-vdW-DF2 put the 7 from the gas 0.56 eV (77%) too low, the 5 splittings on the surface 0.29 eV (31%) too low and the 3 recombinations 0.28 eV (22%) too high. In rev-vdW-DF2, 29 differences between them of over 0.2 eV (0.87 on average) were 58% off, and 86% had the right sign. So rev-vdW-DF2 missed our pass mark (0.2 eV and 25%, with differences under 50% off and 85% right in sign). RPBE met it. Trends between faces are barely tested. No measured case had a halogen, a precursor or a large ligand, or was on Mo or a silicide."], "members": [{"member": "Co(0001)", "note": "Si(CH3)2(OC(CH3)(CHC(CH3)(O)))* changes the cell's moment by -1.7 μB in rev-vdW-DF2, but by +0.3 in r²SCAN+rVV10, so their magnetic states may differ. The top changes the cell's moment by -2.4 μB in rev-vdW-DF2, but by +0.3 in r²SCAN+rVV10, so their magnetic states may differ.", "r²SCAN+rVV10": 1.02, "optB88-vdW": 0.81, "RPBE": 0.81}, {"member": "Cu(111)", "note": "In DFT a rough band between a minimum of the reactants and one of the products showed no saddle above both, so the top is the highest minimum on it.", "rev-vdW-DF2": 0.83, "r²SCAN+rVV10": 0.71, "optB88-vdW": 0.87, "RPBE": 0.95}, {"member": "Ir(111)", "r²SCAN+rVV10": 0.76, "optB88-vdW": 0.79, "RPBE": 0.68}, {"member": "Mo(110)", "rev-vdW-DF2": 0.1, "r²SCAN+rVV10": 0.15, "optB88-vdW": 0.1, "RPBE": 0.07}, {"member": "Ni(111)", "rev-vdW-DF2": 0.56, "r²SCAN+rVV10": 0.55, "optB88-vdW": 0.61, "RPBE": 0.62}, {"member": "Pt(111)", "rev-vdW-DF2": 0.72, "r²SCAN+rVV10": 0.83, "optB88-vdW": 0.71, "RPBE": 0.47}, {"member": "Ru(0001)", "rev-vdW-DF2": 0.43, "r²SCAN+rVV10": 0.49, "optB88-vdW": 0.47, "RPBE": 0.43}]}]}